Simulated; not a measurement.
{"series": "Loss of NMe2 from Hf(NMe2)ₙ(OH)₄₋ₙ as a radical, in the gas", "what_changes": "the number of NMe2 ligands, n", "about": "These values are gathered from the members' own records, and the series may have further members that aren't given here. A pair of members is compared in the methods that have both. The methods disagree on it if two put it in opposite orders, each by more than any stated margin, and it's otherwise too close to tell if one is within that margin. Signs are counted likewise. A percentage is null where the mean size is within the margin. Agreement between methods doesn't show that they're right.", "quantities": [{"quantity": "the reaction's enthalpy at 298 K, in kJ/mol", "methods_and_checks": ["Single points, in Gaussian bases, on PBE0-D3(BJ) structures, with shared vibrational and spin–orbit terms. CCSD(T) is in a triple-zeta basis, with MP2's correction to quadruple zeta. A member may never have been made. The check that follows covers only the members that are marked as within it. On 30 measured transition metals' bond enthalpies (nearly all to F, Cl or methyl, and none of them to Zr or Hf), ωB97M-V is off by a mean of 18 kJ/mol (4.8%), and passes the marks that were set beforehand."], "members": [{"member": "Hf(NMe2)(OH)3", "ωB97M-V": 375.3, "PBE0-D3(BJ)": 359.4, "r²SCAN-D4": 351.4, "ωB97M(2)": 379.8, "CCSD(T)": 381.1}, {"member": "Hf(NMe2)2(OH)2", "ωB97M-V": 376.2, "PBE0-D3(BJ)": 358.1, "r²SCAN-D4": 347.9, "ωB97M(2)": 379.5, "CCSD(T)": 380.6}, {"member": "Hf(NMe2)3(OH)", "ωB97M-V": 389.5, "PBE0-D3(BJ)": 369.5, "r²SCAN-D4": 360.3, "ωB97M(2)": 393.6, "CCSD(T)": 392.9}, {"member": "Hf(NMe2)4", "ωB97M-V": 394.5, "PBE0-D3(BJ)": 374.2, "r²SCAN-D4": 362.5, "ωB97M(2)": 398.0, "CCSD(T)": 396.3}], "agreement": {"margin": 4.0, "all methods": {"on_each_member's_sign": {"agree": 4, "disagree": 0}, "on_each_pair's_order": {"agree": 4, "disagree": 0, "too_close_to_tell": 2}}, "PBE0-D3(BJ) against ωB97M-V": {"on_each_member's_sign": {"agree": 4, "disagree": 0}, "on_each_pair's_order": {"agree": 5, "disagree": 0, "too_close_to_tell": 1}, "mean_difference": -18.6, "mean_absolute_difference_as_percent_of_the_mean_size": 4.8, "mean_absolute_difference_in_changes_between_members_as_percent_of_their_mean_size": 21.3}, "r²SCAN-D4 against ωB97M-V": {"on_each_member's_sign": {"agree": 4, "disagree": 0}, "on_each_pair's_order": {"agree": 4, "disagree": 0, "too_close_to_tell": 2}, "mean_difference": -28.4, "mean_absolute_difference_as_percent_of_the_mean_size": 7.4, "mean_absolute_difference_in_changes_between_members_as_percent_of_their_mean_size": 35.5}, "ωB97M(2) against ωB97M-V": {"on_each_member's_sign": {"agree": 4, "disagree": 0}, "on_each_pair's_order": {"agree": 5, "disagree": 0, "too_close_to_tell": 1}, "mean_difference": 3.85, "mean_absolute_difference_as_percent_of_the_mean_size": 1.0, "mean_absolute_difference_in_changes_between_members_as_percent_of_their_mean_size": 5.9}, "CCSD(T) against ωB97M-V": {"on_each_member's_sign": {"agree": 4, "disagree": 0}, "on_each_pair's_order": {"agree": 4, "disagree": 0, "too_close_to_tell": 2}, "mean_difference": 3.85, "mean_absolute_difference_as_percent_of_the_mean_size": 1.0, "mean_absolute_difference_in_changes_between_members_as_percent_of_their_mean_size": 18.3}}}, {"quantity": "the length of the bond that breaks, in Å", "methods_and_checks": ["Relaxed in PBE0-D3(BJ), in the DFT code. On 33 measured gas-phase bond lengths, PBE0-D3(BJ) is off by a mean of 0.009 Å (0.5%), and passes the marks that were set beforehand."], "members": [{"member": "Hf(NMe2)(OH)3", "PBE0-D3(BJ)": 2.021}, {"member": "Hf(NMe2)2(OH)2", "PBE0-D3(BJ)": 2.031}, {"member": "Hf(NMe2)3(OH)", "PBE0-D3(BJ)": 2.032}, {"member": "Hf(NMe2)4", "PBE0-D3(BJ)": 2.037}]}]}